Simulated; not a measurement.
{"formula": "C10H8Cl2N2OPb", "space_group": "C2", "property": "surface energy and band edges", "of": {"face": "(1 0 1)", "termination": "H, with H at 0.41 Å and HCl at 0.58 Å beneath it as cut"}, "method": {"name": "r²SCAN+rVV10 on a slab, with HSE06 for the band edges that are marked so", "program": "dft", "known_error": "In our tests on ten faces, ionisation energies were on average 0.4 eV off in HSE06 and 0.8 in r²SCAN, and up to 1.1 and 1.7 too low (MgO), and seven faces' affinities 0.3 and 0.4 eV off on average, and up to 0.9 and 1.2; the surface energy is untested."}, "notes": ["The band edges are the crystal's own, and leave out the face's states in the gap.", "Layers, chains or molecules can stay where the learned potential left them, with forces under the limit, so the outer atoms' moves are unsure.", "The cut breaks only long contacts, 4.0 H–Cl (2.53 to 2.64 Å) per nm², for the two new faces together.", "The slab is bare and stoichiometric. A learned potential (PET-OMat) chose its cut and starting positions, from which r²SCAN+rVV10 relaxed it, with its middle held. A reconstruction may have been missed.", "The remaining notes are on the crystal's structure and ground state.", "The gap in r²SCAN+rVV10 is typically 20 to 30% too narrow, by our tests."], "values": {"surface_energy_J_per_m2": 0.17, "ionisation_energy_eV": 5.8, "electron_affinity_eV": 3.39, "ionisation_energy_hse06_eV": 6.15, "electron_affinity_hse06_eV": 3.09, "gap_at_face_eV": 2.17, "filled_surface_states_above_valence_top_eV": 0.12, "empty_surface_states_below_conduction_bottom_eV": 0.13, "tensile_surface_stress_averaged_over_directions_N_per_m": 0.0, "outer_atoms_move_out_from_slab_middle_A": {"H": 0.03}}, "structure": {"cell": {"a": 16.554, "b": 3.995, "c": 17.797, "beta": 94.62}, "sites": [["N", "4c", 0.1162, 0, 0.4104], ["N", "4c", 0.1688, 0.0052, 0.8957], ["H", "4c", 0.04, 0.7476, 0.332], ["H", "4c", 0.077, 0.1883, 0.8219], ["H", "4c", 0.1186, 0.8704, 0.2252], ["H", "4c", 0.1392, 0.9753, 0.7084], ["H", "4c", 0.1668, 0.0767, 0.1405], ["H", "4c", 0.1992, 0.2623, 0.4799], ["H", "4c", 0.213, 0.911, 0.6208], ["H", "4c", 0.2366, 0.3041, 0.0355], ["Pb", "2a", 0, 0.0919, 0], ["Pb", "2b", 0, 0.8841, 0.5], ["C", "4c", 0.0953, 0.8948, 0.3402], ["C", "4c", 0.1402, -0.0342, 0.2801], ["C", "4c", 0.1331, 0.0477, 0.825], ["C", "4c", 0.1696, 0.9276, 0.7636], ["C", "4c", 0.1846, 0.1777, 0.4224], ["C", "4c", 0.2109, 0.1571, 0.2915], ["C", "4c", 0.2236, 0.2059, 0.1533], ["C", "4c", 0.2334, 0.2603, 0.3655], ["C", "4c", 0.2386, 0.8288, 0.9067], ["C", "4c", 0.2439, 0.7588, 0.7725], ["O", "4c", 0.1385, 0.1428, 0.9538], ["Cl", "4c", 0.0395, 0.5983, 0.1137], ["Cl", "4c", 0.0824, 0.355, 0.595]], "relaxed_in": "r²SCAN+rVV10", "starting_structure": "a measured one from the Crystallography Open Database", "slab": {"atoms": 144, "thickness_A": 17.4, "surface_cell": {"a": 3.99, "b": 25.26, "gamma": 90.0}}}, "ground_state": {"method": "r²SCAN+rVV10", "program": "dft", "energy_above_hull_meV_per_atom": 278, "magnetic_order": "none"}, "notes_on_the_results": {"notes": ["The values leave out spin–orbit coupling, which takes the crystal's gap from 2.41 to 2.38 eV, and can move both band edges."]}, "run_times": {"this_property": ["The learned potential PET-OMat, first guess at the structure, which DFT may not use (48 atoms): 22 s on 4 vCPUs (Intel Xeon).", "The learned potential PET-OMat, screening and relaxations of candidate slabs, 4 runs: from 3.9 min (at most 128 atoms, 1 face) to 12 min (at most 200 atoms, 8 faces) on 16 vCPUs, summing to 30 min.", "r²SCAN+rVV10 relaxation in a fixed cell, 8 runs (cell with vacuum): from 22 s (96 atoms, 5 k-points, 6 steps) to 8.8 min (192 atoms, 6 k-points, 21 steps) on 16 vCPUs, summing to 22 min.", "r²SCAN+rVV10 single point, 16 runs: from 8 s (48 atoms, 30 k-points) to 2.1 min (192 atoms, 9 k-points, cell with vacuum) on 16 vCPUs, summing to 12 min.", "r²SCAN+rVV10 single point with band energies, 6 runs: from 6 s (48 atoms, 12 k-points, bands at 1 k-point) to 5.3 min (144 atoms, 12 k-points, bands at 26 k-points, cell with vacuum) on 16 vCPUs (Intel Xeon), summing to 16 min.", "HSE06 single point with band energies (48 atoms, 20 k-points, bands at 3 k-points): 57 s on 32 vCPUs (AMD EPYC).", "HSE06 single point (96 atoms, 4 k-points, cell with vacuum): 4.5 min on 16 vCPUs (Intel Xeon).", "Together these used 23 vCPU-hours.", "These runs were for 4 cuts of its faces together."]}}